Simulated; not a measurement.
{"material": "amorphous Sb₂₉Ge₂₇Te₃₆Se₈", "family": "selector and phase-change alloys", "design": {"base": "Te", "second": "Se", "second_percent": 8, "third": "Ge", "third_percent": 27, "fourth": "Sb", "fourth_percent": 29}, "nominal_atomic_percent": {"Ge": 27.0, "Sb": 29.0, "Se": 8.0, "Te": 36.0}, "method": "One cell of this glass, which learned potentials quenched from the melt and DFT then relaxed. One cell's values scatter about the glass's. The melts were cooled under a load, which was chosen to bring six trial glasses near their measured densities. So fast a quench leaves more disorder than a real glass has, and the composition may really crystallise or unmix. The cells were relaxed in r²SCAN+rVV10 at one k-point, without spin, first by VASP and then more tightly by our DFT code, which moved this cell's atoms by up to 0.39 Å. The density, the neighbours, the spectrum and HSE06's levels are our DFT code's, of the cells as it left them. The moduli, the formation energy and any dielectric constant are VASP's, of the cells as VASP had left them. A cell counts as relaxed if no force is over 0.15 eV/Å. A learned potential proposes how the ions follow a strain or a field, and directions in which it slides are pinned. That can leave one cell's modulus a fifth too high. The moduli are Voigt's averages, an upper bound. Neighbours are counted within 0.4 Å of the sum of their covalent radii but not across four-membered rings, and their means are over the atoms. The mean bond length averages each kind of bond's median. The formation energy is from the elements' crystals and molecules, whose runs had their own cutoff and k-meshes, with no correction. The electrons' responses are plain r²SCAN's. The spectrum is our DFT code's, of independent electrons on a 2×2×2 mesh, with the empty bands raised by HSE06's shift. Tauc's line is fitted where α is 100,000 to 400,000 per cm. The index is at 1550 nm, from that spectrum alone. The index leaves out the defects' absorption, below the Tauc gap or under 0.25 eV in r²SCAN. A nearly gapless cell's index can be a fifth from the others'. In plain r²SCAN this cell's gap is 0.34 eV at Γ, but 0.08 eV on the spectrum's mesh, so a gap at Γ overstates its band gap.", "check_against_measurements": {"summary": "Against measurements on chalcogenide films and glasses, this method's mean error, and its root-mean-square error in a change, were: density 3% low and 4% (32 cases, and 1 with no value); Young's modulus 14% low and 20% (32 cases); index 7% high and 11% (18 cases); dielectric constant κ 4% high and 24% (8 cases, and 2 with no value); Tauc gap 22% low and 29% (27 cases). Over amorphous materials of all sorts, they were 1% high and 2% for 50 bond lengths, and 1% high and 13% for 53 coordination numbers. Between like materials the Tauc gap did no better than predicting no change. There were too few cases to judge dielectric constant κ. No formation energy or thermal conductivity was compared. The check didn't have our DFT code's relaxation, spectra and levels, so the errors with those are untested.", "properties": {"density": {"bar": "met", "least_change_taken_as_resolved": "10%"}, "Young's modulus": {"bar": "missed, with an error in a change of 20%, against a bar of 13% and 44% for predicting no change", "least_change_taken_as_resolved": "22%"}, "refractive index": {"bar": "missed, with an error in a change of 11%, against a bar of 3.5% and 22% for predicting no change", "least_change_taken_as_resolved": "13%"}, "mean bond length": {"bar": "missed, with an error in a change of 2.7% among films, against a bar of 2% and 22% for predicting no change", "least_change_taken_as_resolved": "4%"}, "mean coordination number": {"bar": "missed, with an error in a change of 13% (15% among films), against a bar of 10% and 69% for predicting no change", "least_change_taken_as_resolved": "17%"}}, "failed": {"Tauc gap, between like materials": "an error in a change of 29%, against a bar of 9% and 24% for predicting no change"}}, "atoms_in_the_cell": {"Ge": 28, "Sb": 30, "Se": 8, "Te": 37}, "density_g_per_cm3": 5.661, "youngs_modulus_gpa": null, "mean_coordination": 2.99, "mean_bond_length_angstrom": 2.736, "formation_energy_ev_per_atom": 0.045, "refractive_index": 4.915, "tauc_gap_ev": 0.279, "bulk_modulus_gpa": null, "shear_modulus_gpa": null, "hse06_gap_between_levels_at_gamma_ev": 0.503, "failures": ["It gave no response to a field. As VASP had left it, its gap in r²SCAN is under 0.25 eV on the spectrum's finer mesh, which is too narrow for a finite field, and its response is left out."], "structure_from_the_learned_potential": {"cubic_cell_side_angstrom": 14.741, "positions_angstrom": {"Ge": [[12.838, 2.21, 1.139], [7.384, 8.708, 10.074], [7.383, 6.421, 14.118], [8.362, 8.106, 6.517], [9.858, 9.955, 5.36], [3.391, 14.071, 5.832], [5.599, 1.459, 7.499], [4.063, 4.757, 12.803], [9.092, 11.907, 11.402], [2.501, 0.735, 11.669], [12.413, 2.507, 3.542], [2.043, 0.826, 9.218], [11.889, 5.476, 6.153], [10.027, 9.147, 3.019], [11.347, 1.763, 12.374], [5.87, 10.506, 13.885], [5.612, 9.752, 4.496], [13.565, 2.263, 11.221], [5.308, 9.909, 9.093], [11.415, 14.121, 5.663], [7.679, 12.788, 7.201], [0.836, 2.265, 12.727], [11.236, 10.664, 1.411], [10.322, 3.914, 13.134], [12.554, 12.522, 2.513], [11.697, 12.278, 8.571], [1.266, 11.153, 5.115], [3.795, 8.511, 7.653]], "Sb": [[10.641, 6.545, 2.888], [3.754, 7.402, 2.884], [7.436, 8.9, 2.472], [8.912, 2.005, 1.042], [1.608, 7.753, 10.98], [1.265, 13.694, 1.854], [13.784, 4.616, 9.907], [1.359, 7.254, 1.225], [3.009, 12.715, 14.453], [0.177, 7.303, 7.501], [4.683, 0.323, 13.2], [12.809, 6.484, 11.903], [6.906, 1.654, 11.352], [7.705, 3.643, 13.721], [0.732, 1.86, 0.674], [4.821, 1.158, 2.789], [1.262, 4.386, 2.105], [1.911, 8.52, 5.461], [11.269, 0.412, 14.71], [3.836, 9.012, 12.718], [8.223, 9.298, 14.295], [9.727, 2.563, 3.845], [13.62, 4.913, 3.933], [13.436, 10.288, 12.215], [2.808, 13.172, 8.268], [3.804, 11.289, 10.875], [8.592, 3.577, 9.878], [3.197, 2.738, 7.641], [3.334, 4.759, 4.137], [6.408, 5.356, 9.236]], "Se": [[10.256, 5.884, 11.825], [6.174, 7.015, 11.333], [3.238, 12.275, 4.282], [6.15, 12.165, 12.188], [5.643, 11.275, 7.186], [10.817, 14.549, 7.896], [8.815, 7.251, 8.742], [9.091, 9.358, 11.705]], "Te": [[9.598, 0.365, 11.08], [0.439, 4.687, 6.289], [14.161, 0.793, 9.096], [1.361, 4.824, 12.692], [9.308, 5.832, 5.372], [1.233, 13.239, 12.005], [5.228, 11.616, 1.398], [13.806, 13.287, 0.07], [1.412, 10.032, 9.43], [4.301, 2.725, 14.619], [12.029, 11.567, 5.506], [5.868, 3.626, 3.456], [0.136, 11.098, 2.68], [7.919, 6.089, 2.049], [12.379, 8.041, 6.413], [9.303, 11.889, 0.136], [7.717, 2.945, 7.234], [12.156, 4.58, 0.204], [13.58, 0.591, 4.853], [2.997, 6.347, 8.971], [12.231, 8.912, 14.457], [5.738, 7.394, 5.999], [4.763, 6.612, 0.23], [2.249, 1.57, 5.085], [12.426, 8.635, 10.153], [11.816, 12.517, 11.567], [7.019, 14.682, 1.329], [6.0, 14.382, 9.327], [9.214, 11.115, 8.674], [9.534, 14.48, 3.896], [11.455, 4.081, 8.371], [14.339, 7.993, 3.337], [4.584, 3.348, 10.395], [5.905, 14.681, 5.289], [7.919, 11.555, 4.54], [0.259, 12.638, 7.026], [1.796, 9.964, 14.393]]}}, "structure_relaxed_by_dft": {"cubic_cell_side_angstrom": 14.795, "positions_angstrom": {"Ge": [[12.843, 2.242, 0.978], [7.462, 8.728, 10.084], [7.384, 6.439, 14.294], [8.315, 8.085, 6.6], [9.964, 9.904, 5.591], [3.36, 14.166, 5.853], [5.642, 1.469, 7.522], [4.002, 4.613, 12.923], [9.002, 11.913, 11.249], [2.45, 0.757, 11.597], [12.541, 2.496, 3.42], [2.019, 0.912, 9.138], [11.945, 5.354, 6.097], [10.074, 9.108, 3.197], [11.328, 1.841, 12.318], [6.051, 10.635, 13.898], [5.679, 9.755, 4.458], [13.54, 2.298, 11.151], [5.28, 9.924, 9.225], [11.445, 14.209, 5.734], [7.614, 12.83, 7.214], [0.717, 2.192, 12.627], [11.336, 10.621, 1.591], [10.415, 4.024, 13.138], [12.603, 12.548, 2.706], [11.734, 12.26, 8.678], [1.287, 11.112, 5.153], [3.836, 8.541, 7.637]], "Sb": [[10.499, 6.434, 3.038], [3.798, 7.526, 2.716], [7.49, 9.077, 2.458], [8.926, 1.986, 0.967], [1.746, 7.774, 11.093], [1.393, 13.6, 2.241], [13.716, 4.687, 9.96], [1.318, 7.062, 1.278], [2.992, 12.712, 14.734], [0.174, 7.263, 7.418], [4.664, 0.352, 13.164], [12.818, 6.614, 11.932], [6.734, 1.684, 11.358], [7.832, 3.716, 13.773], [0.539, 1.486, 0.382], [4.79, 1.128, 2.769], [1.501, 4.24, 2.166], [1.982, 8.464, 5.456], [11.25, 0.463, 14.636], [3.891, 9.249, 12.798], [8.378, 9.37, 14.386], [9.843, 2.643, 3.713], [13.929, 4.809, 3.795], [13.552, 10.444, 12.199], [2.719, 13.252, 8.269], [3.739, 11.495, 10.914], [8.59, 3.518, 9.916], [3.248, 2.794, 7.546], [3.459, 4.999, 4.199], [6.471, 5.416, 9.285]], "Se": [[10.278, 6.052, 11.905], [6.289, 6.988, 11.396], [3.244, 12.321, 4.321], [6.428, 12.197, 12.145], [5.56, 11.381, 7.351], [10.869, 14.518, 8.009], [8.844, 7.156, 8.801], [9.144, 9.482, 11.73]], "Te": [[9.531, 0.386, 11.164], [0.261, 4.589, 6.386], [14.181, 0.97, 8.959], [1.309, 4.732, 12.854], [9.249, 5.786, 5.511], [1.275, 13.218, 11.844], [5.284, 11.754, 1.372], [14.154, 13.652, 0.092], [1.51, 10.059, 9.584], [4.192, 2.58, 14.765], [12.107, 11.708, 5.31], [5.863, 3.611, 3.443], [0.152, 11.068, 2.694], [7.763, 6.234, 2.203], [12.402, 7.963, 6.436], [9.416, 11.908, 0.309], [7.899, 2.767, 7.274], [12.238, 4.677, 0.155], [13.582, 0.715, 4.985], [3.02, 6.382, 9.03], [12.478, 9.076, 14.54], [5.72, 7.395, 5.959], [4.692, 6.558, 0.103], [2.284, 1.632, 5.048], [12.534, 8.772, 10.152], [11.79, 12.621, 11.52], [7.013, 14.723, 1.323], [5.966, 14.471, 9.416], [9.184, 11.099, 8.61], [9.556, 14.637, 3.977], [11.401, 4.159, 8.471], [14.399, 7.95, 3.344], [4.524, 3.45, 10.371], [5.9, 14.686, 5.34], [7.956, 11.484, 4.742], [0.199, 12.692, 6.979], [1.875, 10.06, 14.561]]}}, "structure_as_vasp_had_left_it": {"cubic_cell_side_angstrom": 14.802, "positions_angstrom": {"Ge": [[12.911, 2.25, 1.056], [7.453, 8.744, 10.118], [7.477, 6.403, 14.263], [8.284, 8.151, 6.637], [9.946, 9.95, 5.52], [3.364, 14.168, 5.868], [5.636, 1.471, 7.57], [4.151, 4.55, 12.99], [9.067, 11.952, 11.287], [2.485, 0.768, 11.695], [12.476, 2.496, 3.467], [2.037, 0.861, 9.233], [11.958, 5.406, 6.13], [10.089, 9.168, 3.131], [11.419, 1.818, 12.375], [5.973, 10.604, 13.926], [5.667, 9.717, 4.451], [13.624, 2.345, 11.243], [5.304, 9.886, 9.176], [11.42, 14.229, 5.734], [7.63, 12.837, 7.214], [0.82, 2.332, 12.726], [11.322, 10.666, 1.491], [10.455, 3.974, 13.201], [12.572, 12.612, 2.579], [11.732, 12.272, 8.597], [1.265, 11.189, 5.128], [3.834, 8.526, 7.595]], "Sb": [[10.594, 6.5, 3.044], [3.818, 7.43, 2.719], [7.481, 9.054, 2.45], [8.931, 1.875, 0.965], [1.652, 7.85, 11.025], [1.23, 13.732, 2.063], [13.794, 4.685, 9.951], [1.357, 7.118, 1.176], [2.922, 12.786, 14.605], [0.19, 7.346, 7.38], [4.724, 0.247, 13.209], [12.842, 6.575, 11.948], [6.836, 1.687, 11.4], [7.872, 3.665, 13.806], [0.708, 1.791, 0.561], [4.777, 1.081, 2.756], [1.374, 4.262, 2.12], [1.958, 8.527, 5.371], [11.411, 0.408, 14.677], [3.841, 9.168, 12.793], [8.324, 9.362, 14.377], [9.767, 2.634, 3.712], [13.805, 4.845, 3.825], [13.54, 10.395, 12.194], [2.735, 13.223, 8.283], [3.818, 11.415, 10.893], [8.591, 3.563, 9.935], [3.233, 2.773, 7.652], [3.501, 4.85, 4.164], [6.441, 5.43, 9.319]], "Se": [[10.306, 5.971, 11.91], [6.23, 7.047, 11.428], [3.219, 12.373, 4.298], [6.321, 12.178, 12.173], [5.567, 11.383, 7.33], [10.866, 14.557, 8.008], [8.815, 7.163, 8.833], [9.137, 9.488, 11.743]], "Te": [[9.61, 0.402, 11.187], [0.345, 4.666, 6.319], [14.206, 0.917, 9.094], [1.486, 4.871, 12.806], [9.291, 5.856, 5.511], [1.222, 13.27, 12.041], [5.168, 11.676, 1.386], [13.931, 13.421, 0.094], [1.505, 10.116, 9.468], [4.08, 2.468, 0.022], [12.067, 11.709, 5.419], [5.913, 3.577, 3.331], [0.118, 11.17, 2.696], [7.88, 6.204, 2.168], [12.436, 8.023, 6.371], [9.357, 11.92, 0.221], [7.811, 2.904, 7.276], [12.26, 4.675, 0.208], [13.569, 0.722, 5.009], [3.016, 6.401, 9.054], [12.429, 9.023, 14.52], [5.693, 7.313, 5.933], [4.79, 6.529, 0.114], [2.262, 1.64, 5.134], [12.518, 8.711, 10.15], [11.828, 12.598, 11.543], [6.958, 14.637, 1.325], [6.041, 14.469, 9.433], [9.195, 11.102, 8.623], [9.513, 14.633, 3.995], [11.485, 4.138, 8.473], [14.482, 7.937, 3.288], [4.551, 3.415, 10.42], [5.896, 14.712, 5.373], [7.914, 11.507, 4.695], [0.188, 12.732, 6.978], [1.797, 10.077, 14.505]]}}, "electronic_dielectric_constant": null, "notes_on_the_results": {"why_null": "Values of youngs_modulus_gpa, bulk_modulus_gpa and shear_modulus_gpa that aren't known to be sound are left out."}, "run_times": ["melt and quench on a learned NEP in LAMMPS, and an anneal on PET-MAD-S 1.6, 6 runs (97 to 103 atoms): 742 to 1,004 s each on 4 vCPUs (AMD EPYC, Intel Xeon).", "r²SCAN+rVV10 relaxation in our DFT code, 6 runs (97 to 103 atoms): 88 to 201 s each on 8 vCPUs (AMD EPYC).", "r²SCAN optical spectrum and HSE06 levels in our DFT code, 6 runs (97 to 103 atoms): 118 to 363 s each on 16 vCPUs (AMD EPYC, Intel Xeon)."]}